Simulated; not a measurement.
{"formula": "ScCoIr2B", "space_group": "P4/mmm", "property": "magnetocrystalline anisotropy and orbital moments", "method": {"name": "r²SCAN with spin–orbit coupling, in the projected form, by second variation, summed by tetrahedra", "program": "dft", "known_error": "On 20 ferromagnetic metals in our tests, given their measured structures and orders, it had the measured easy direction for 16 and the anisotropy constant within a factor of two for 10, but another order can reverse its sign. r²SCAN has no unique form for spins that can tilt. On 60 random magnets with small cells, in the DFT code but with smearing, older PAW data and coarser k-meshes, the spin–orbit part in its multicollinear form, which we trust less, differed from the projected form's by a median of 21%, and had the other sign for 6. In the projected form, second variation came within 10% of self-consistent runs for 56 of the 58 of those that had both."}, "notes": ["The anisotropy field is 2K/M, the magnetic hardness is √(K/μ₀M²), and the bound on the energy product is for a coercivity as large as that field.", "With so heavy an element, second variation can be a third off a self-consistent result.", "The anisotropy is for 0 K, and includes the dipolar energy. We haven't tested the orbital moments against measurements.", "The remaining notes are on the crystal's structure and ground state.", "r²SCAN puts the magnetic metals Cr, Fe and Co too low in energy beside many of their compounds, so one that has been made can seem unstable, most of all where that element is among its competing phases.", "r²SCAN can give a metal moments that are too large, or that the real one lacks, and can choose the wrong order."], "values": {"anisotropy_constant_MJ_per_m3": 0.48, "anisotropy_energy_meV_per_magnetic_atom": 0.2, "easy_axis": "c", "direction_is_clear_of_the_k_point_error": true, "anisotropy_field_T": 4.5, "magnetic_hardness_parameter": 2.89, "bound_on_the_energy_product_kJ_per_m3": 14, "spin_magnetisation_T": 0.27, "orbital_moments_μB": {"spins along c": {"Sc": -0.004, "Co": 0.055, "Ir": 0.007}, "spins along a": {"Sc": -0.009, "Co": 0.001, "Ir": 0.016}}}, "structure": {"cell": {"a": 4.095, "c": 3.973}, "sites": [["Sc", "1a", 0, 0, 0], ["Co", "1c", 0.5, 0.5, 0], ["Ir", "2e", 0, 0.5, 0.5], ["B", "1d", 0.5, 0.5, 0.5]], "relaxed_in": "r²SCAN", "starting_structure": "a calculated one from the Alexandria database"}, "ground_state": {"method": "r²SCAN", "program": "dft", "energy_above_hull_meV_per_atom": 92, "magnetic_order": "ferromagnetic"}, "notes_on_the_results": {"notes": ["Spin–orbit coupling is added to the collinear state by second variation. In r²SCAN the spin moments within atomic spheres are Sc −0.12, Co 1.57, Ir 0.11 μB.", "The easy axis is c. Spins at right angles to it, along a, cost 0.200 meV per magnetic atom more, so K = 0.48 MJ/m³, to within about 0.16 from the k-points and how they are summed.", "In meV per magnetic atom, the energy along a less that along c is made of +0.327 from spin–orbit coupling in second variation with smearing, −0.130 from removing the smearing and +0.003 from the dipolar fields between the atoms (without a sample's shape). Half the change in each element's spin–orbit energy is Sc +0.021, Co +0.297, Ir +0.031, B −0.001. That splits what two elements cause together equally between them, and would add up to the first part if second order were exact.", "Orbital moments are means over a site's atoms, projected on orthogonalised (Löwdin) atomic orbitals, in second variation, and positive where parallel to the atom's spin.", "The dipolar part is summed over the spin density of the run without spin–orbit coupling. It leaves out each atom's field on itself, taking an atom to be all the points that lie nearest to it. With touching spheres as the atoms, it would be +0.002 meV per magnetic atom, in place of +0.003.", "In its projected form, r²SCAN sees the spin density only along the direction that is being tested, so a tilt of the spins away from that direction has no exchange field.", "The finest k-mesh has 18,522 points. The directions' energies are summed on it by tetrahedra, which have no smearing but converge more slowly with the k-mesh. The density, the spin and orbital moments and the elements' shares have a Gaussian smearing of 0.1 eV. The PAW data and the cutoff, of 627 eV, are the defaults of the DFT code."]}, "run_times": {"this_property": ["r²SCAN single point (5 atoms, 686 k-points, spin-polarised): 31 s on 4 vCPUs (Intel Xeon).", "NumPy and SciPy, dipolar sum over the spin density: 5 s on 4 vCPUs (Intel Xeon).", "r²SCAN single point with force-theorem magnetic anisotropy, continued from the converged state, 2 runs (5 atoms, 686 k-points, spin-polarised): 3.9 min (5,488-point k-mesh for the non-self-consistent bands) and 8.1 min (18,522-point k-mesh for the non-self-consistent bands) on 4 vCPUs (Intel Xeon).", "Together these used 50 vCPU-minutes."]}}